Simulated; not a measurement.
{"formula": "PuI2Br6", "space_group": "C2/c", "property": "orbital make-up of the electronic states", "method": {"name": "r²SCAN+rVV10, with Löwdin's projections of the states", "program": "our DFT code", "known_error": "In our tests on 61 crystals, our DFT code and VASP agreed within 0.05 eV on a centre and 1 point on a share nine times in ten, but another choice of orbitals often changes a share by 10 to 60% of itself, and typically moves a centre by 0.1 eV, or by 0.3 for an early metal's d and 0.7 for a metal's p."}, "notes": ["Our DFT code projects the states on free atoms' orbitals, made orthogonal by Löwdin's method, and our own script averages over energy, so counts and shares are approximate.", "A shell's centre is the mean energy of the middle 80% of its filled states, over all its element's atoms, and its marks are the means around their 10% and 90% points. Its count includes its share of the bonds, so a formally empty shell has one too.", "Energies are from the valence-band top, and states are counted down to −12 eV, or −17 for Pu 6d, I 5p and Br 4p. A shell may have gaps between its marks, so its centre is a mean and needn't be a level. Weight in a distant band can pull a mark far out, and the centre too.", "In reality the 5f states of Pu are much changed by spin–orbit coupling and by correlation, which are left out, so their figures are only a rough guide.", "The shares of the highest filled and the lowest empty state are means over any states that are degenerate with them. Those within 0.3 eV can differ, since a flatter band nearby can outweigh that state.", "The rest of the states lies in shells that aren't named, such as most elements' outer s, or in no orbital, as between the atoms. Most metals' empty p shells aren't projected on, so their neighbours' counts and shares take in part of that weight.", "The d shell of Pu is wide enough to take in part of the neighbours' states, so its weight in the filled states can be too high.", "These states are calculated without spin–orbit coupling, which would split Br 4p and I 5p.", "The remaining notes are on the crystal's structure and ground state.", "A partly filled 5f shell has several states in r²SCAN, and a calculation can end in one that is up to 0.1 eV per atom above the lowest, with another gap and another ranking of the magnetic orders.", "r²SCAN puts the filled 5f levels of plutonium too high and the empty ones too low, so the real gap may be much wider than r²SCAN's, as it was by 1.5 to 2 eV in our tests of three dioxides.", "r²SCAN+rVV10 can choose the wrong magnetic order, or give one to a crystal that really has none."], "caution": "The crystal's structure or ground state is in some doubt; see the notes after the results.", "values": {"filled_shells": {"Pu 6d": {"electrons_per_atom": 2.2, "centre_eV": null, "lower_mark_eV": null, "upper_mark_eV": -1.8}, "Pu 5f": {"electrons_per_atom": 5.0, "centre_eV": -1.9, "lower_mark_eV": -2.8, "upper_mark_eV": -1.0}, "I 5p": {"electrons_per_atom": 4.8, "centre_eV": -1.59, "lower_mark_eV": -4.8, "upper_mark_eV": -0.2}, "Br 4p": {"electrons_per_atom": 5.1, "centre_eV": -2.41, "lower_mark_eV": -4.2, "upper_mark_eV": -1.1}}, "shares_within_0.3_eV_of_the_valence_band_top_percent": {"I 5p": 81, "Br 4p": 16, "Pu 5f": 2, "the rest": 1}, "shares_within_0.3_eV_of_the_conduction_band_bottom_percent": {"Pu 5f": 82, "Br 4p": 15, "I 5p": 1, "Pu 6d": 1, "the rest": 1}, "shares_of_the_highest_filled_state_percent": {"I 5p": 70, "Br 4p": 27, "Pu 5f": 3}, "shares_of_the_lowest_empty_state_percent": {"Pu 5f": 91, "Br 4p": 8, "the rest": 1}, "other_spins_edge_below_the_valence_band_top_eV": 0.0, "other_spins_edge_above_the_conduction_band_bottom_eV": 1.34, "top_and_bottom_have_opposite_spins": true}, "structure": {"cell": {"a": 13.929, "b": 12.872, "c": 7.756, "beta": 99.18}, "sites": [["Pu", "4e", 0, 0.082, 0.25], ["I", "8f", 0.1368, 0.4993, 0.1632], ["Br", "8f", 0.1056, 0.0731, 0.9656], ["Br", "8f", 0.1219, 0.2225, 0.4075], ["Br", "8f", 0.134, 0.353, 0.9096]], "relaxed_in": "r²SCAN+rVV10", "starting_structure": "a calculated one from the Alexandria database"}, "ground_state": {"method": "r²SCAN+rVV10", "program": "our DFT code", "energy_above_hull_meV_per_atom": 53, "magnetic_order": "ferromagnetic", "kind_of_order_is_decided_in_this_method": false}, "notes_on_the_results": {"notes": ["Part of Pu 6d lies far down, among the s bands, which pull its lower mark down to −14.8 eV, and can pull its centre too, which comes out at −4.96 eV, so neither is given as a value.", "The remaining notes are on the crystal's structure and ground state.", "The ground state's moments on plutonium are the spins alone, without the orbital moments that spin–orbit coupling brings. The real moments on plutonium, and their order, may be quite different, or they may vanish.", "The magnetic order is undecided, since the lowest states are too close to rank with confidence."]}, "run_times": {"this_property": ["Our DFT code, r²SCAN+rVV10 single point with density of states (18 atoms, 80 k-points, 288-point k-mesh for the density of states, spin-polarised): 99 s on 16 vCPUs (AMD EPYC)."]}}